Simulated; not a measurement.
{"material": "amorphous TeO₂", "defect": "Zr in place of Te", "method": "These results are calculated by density functional theory, in the hybrid HSE06 unless a key names another functional. The film is modelled by 6 periodic cells, with no surface, which were chosen from 8 for a low energy and a wide gap. First the learned potential PET-MAD-S 1.6 quenched them from the melt at about 50 K/ps, with springs to keep hot anions from pairing. r²SCAN then aged each by keeping whichever of over 100 local disturbances lowered it, and r²SCAN+rVV10 relaxed it to zero stress. Plain r²SCAN then relaxed its atoms once more. Each site is a random Te atom of a cell. The film only relaxes about the defect, and isn't melted or annealed with it, so an impurity that was there during growth may be bonded otherwise. Our plane-wave PAW DFT code relaxed each charge at fixed volume and spin, first in r²SCAN (500 eV) from distorted starts and from the neighbouring charges' structures, and then in HSE06 (450 eV) from the best of those, at Γ. Spin–orbit coupling and zero-point motion are left out. Charged cells have Kumagai and Oba's correction, and vertical levels that of Gake et al., both in our own code, with the film's dielectric constants from perturbation theory in r²SCAN, at Γ in one to three of its cells.", "known_error": "In our tests, mostly on vacancies, H and main-group guests in oxides and nitrides, a site's thermodynamic level in HSE06 moved by 0.05 eV in VASP at the same structures (root mean square), by 0.2 in a cell four times as large, and by 0.2 with 60% more starts, which moved a mean of six sites by 0.1. Most hardly moved, and a few by 1 eV or more. Those starts moved HSE06's vertical levels by 0.4 eV, and formation energies in both HSE06 and r²SCAN by 0.2, apart from two sites in Si₃N₄. Where we compared them, HSE06's gaps of such cells lay from about 1.5 eV under measured ones (SiO₂ and AlN) to about 1 over (Nb₂O₅), so whether a level near an edge is in a real film's gap isn't settled.", "check_against_measurements": "In HSE06, eleven vertical levels in amorphous oxides were 0.9 eV from measured absorption, photoemission and detrapping energies (root mean square), which misses our bar of 0.6, though an absorption also has the attraction that these leave out. The error in a change was 1.2 eV, against 2.1 for predicting none. HSE06's thermodynamic levels in two silicate glasses failed against redox potentials in melts: under 80% of pairs were in order, and changes were worse than predicting none. A melt compensates each charge and these cells don't, and the errors follow the defect's charge, by about 1 eV for each unit.", "definitions": "A level is the Fermi level at which two relaxed charges are equal in energy, whatever barrier lies between them. A vertical level keeps the atoms of its first charge, and has no attraction between electron and hole. Each method's edges are its own highest filled and lowest empty levels of the same cell with nothing added. They can be tail states, and they and the film's own traps can lie on the miscoordinated atoms that a fast quench leaves. U is the level at which a charge gains an electron less that at which it loses one. It is given only at sites where every carrier is on or beside the defect, and the spin on the Zr changes in both steps with no bond between anions made or broken, so its mean needn't be the difference of the mean levels. A carrier counts as spread if under about half of it lies in a sphere of 15 atoms' volume. So small a cell can't hold a shallow, hydrogen-like state. A state with no unpaired electron is spin-restricted. Each method has its own state of each charge, which is the lowest that it found, except that one with a spread carrier has to be 0.7 eV lower to count, and one with a carrier trapped elsewhere 0.5 eV. Charges that weren't tried can be lower, as the film itself can trap further carriers. A bond is any contact within 0.45 Å of the covalent radii's sum that no third atom bridges at over 80°. Formation energies have the Fermi level at the method's own valence edge, and exchange atoms with ω-Zr and trigonal Te. They leave out what the glass itself gained, where undoing the defect shows a gain. If the Zr held all the change, its formal valence would be the charge plus 4. An atom's spin or share is that in its Voronoi cell.", "charges_tried": ["+1", "0", "−1"], "site": "2 of 6", "place_angstrom": [5.13, 3.48, 9.51], "bonds_of_the_Te_that_was_there_in_r2scan": "O at 1.86, O at 1.94, O at 1.96, O at 2.22 Å", "the_host_cells_atoms_by_number_of_bonds_in_r2scan": {"O": {"1": 3, "2": 61, "3": 4}, "Te": {"3": 4, "4": 23, "5": 7}}, "structure_before_relaxing_made_from_the_r2scan_host": {"lattice_angstrom": [[11.875, -0.274, -0.096], [-0.276, 11.321, -0.369], [-0.094, -0.368, 12.148]], "positions_angstrom": {"O1": [9.17, 8.44, 3.34], "O2": [10.8, 4.76, 4.4], "O3": [7.98, 9.29, 10.76], "O4": [1.72, 1.35, 4.71], "O5": [10.44, 8.82, 9.7], "O6": [8.08, 7.05, 5.63], "O7": [1.74, 7.91, 6.35], "O8": [5.51, 1.97, 8.51], "O9": [10.52, 5.66, -0.03], "O10": [5.07, 6.72, 0.19], "O11": [6.28, 2.93, 11.0], "O12": [9.37, 10.06, 1.0], "O13": [4.17, 10.46, 2.33], "O14": [7.7, 7.61, 0.22], "O15": [1.58, 10.62, 2.7], "O16": [9.9, 0.14, 11.17], "O17": [0.99, 3.22, 6.39], "O18": [2.23, 3.52, 2.5], "O19": [8.88, -0.44, 8.78], "O20": [7.36, 4.9, 0.74], "O21": [0.76, 5.77, 2.8], "O22": [0.25, 9.66, 0.37], "O23": [8.53, 2.53, 0.25], "O24": [11.3, 3.49, 1.81], "O25": [9.16, 2.51, 4.29], "O26": [6.37, 0.88, 1.3], "O27": [0.35, 1.1, 0.58], "O28": [8.55, 2.21, 9.59], "O29": [0.3, 5.45, 7.47], "O30": [3.61, 11.14, 4.86], "O31": [8.28, 4.85, 3.25], "O32": [1.96, 0.86, 10.49], "O33": [6.3, 7.31, 8.41], "O34": [2.4, 10.84, -0.3], "O35": [9.06, -0.07, 3.71], "O36": [6.24, 4.85, 7.01], "O37": [5.52, 9.55, 0.29], "O38": [9.56, 2.47, 6.93], "O39": [11.2, 7.95, 7.11], "O40": [9.17, 9.71, 5.78], "O41": [3.91, 3.78, 5.82], "O42": [6.52, 9.47, 6.56], "O43": [0.54, 4.77, 10.27], "O44": [11.07, 10.39, 7.67], "O45": [6.29, 0.84, 3.87], "O46": [3.74, 2.68, 10.6], "O47": [1.04, 10.4, 5.82], "O48": [3.45, 1.93, 0.84], "O49": [1.85, 7.15, 0.04], "O50": [6.03, 10.06, 9.38], "O51": [10.93, 2.6, 11.46], "O52": [3.94, 6.44, 6.24], "O53": [4.9, 3.08, 2.72], "O54": [6.54, 3.3, 4.79], "O55": [8.67, 6.76, 9.83], "O56": [5.05, 7.75, 4.2], "O57": [4.21, 10.77, 7.48], "O58": [4.13, 5.55, 2.65], "O59": [2.5, 7.72, 3.89], "O60": [6.91, 4.81, 9.49], "O61": [3.84, 7.98, 10.49], "O62": [1.45, 7.14, 9.38], "O63": [10.05, 4.32, 8.85], "O64": [6.67, 6.88, 2.59], "O65": [2.94, 1.52, 7.27], "O66": [0.37, 8.28, 2.51], "O67": [1.61, 5.4, 5.06], "O68": [11.09, 0.78, 5.24], "Te69": [2.08, 4.7, 6.76], "Te70": [0.09, 4.82, 0.13], "Te71": [6.03, 10.66, 1.96], "Te72": [0.67, 7.16, 4.13], "Te73": [8.23, 6.32, 1.64], "Te74": [4.78, 7.26, 2.29], "Te75": [3.58, 8.12, 5.48], "Te76": [1.05, 1.15, 6.46], "Te77": [11.56, 5.77, 9.03], "Te78": [0.85, 9.36, 7.4], "Te79": [3.68, 0.81, 11.28], "Te80": [3.72, 3.85, 1.44], "Te81": [10.1, 9.98, 2.67], "Te82": [9.26, 0.92, 5.47], "Te83": [10.19, 2.45, 8.7], "Te84": [7.76, 8.7, 4.92], "Te85": [10.34, 1.6, 0.57], "Te86": [4.66, 0.97, 6.77], "Te87": [5.34, 4.9, 5.34], "Te88": [9.64, 9.16, 7.8], "Te89": [7.59, 5.99, 8.17], "Te90": [9.02, 4.38, 4.88], "Te91": [9.47, 8.36, -1.06], "Te92": [6.72, 2.46, 2.99], "Te93": [8.04, -0.22, 10.44], "Te94": [0.83, -0.55, 11.47], "Te95": [0.47, 3.98, 3.51], "Te96": [8.08, 3.63, 11.23], "Te97": [1.73, 9.13, 1.4], "Te98": [5.32, 9.12, 7.94], "Te99": [5.81, 7.73, 11.31], "Te100": [2.72, 6.45, 10.64], "Te101": [3.21, 0.54, 3.6], "Zr102": [5.13, 3.48, 9.51]}}, "gap_in_hse06_ev": 3.9, "gap_in_r2scan_ev": 3.06, "levels": [{"charges": "+1/0", "above_valence_edge_in_hse06_ev": 0.64, "below_conduction_edge_in_hse06_ev": 3.25, "above_valence_edge_in_r2scan_ev": 0.28, "notes_on_hse06": ["Here a carrier lies mainly on the film's atoms beyond the defect's first neighbours at charge +1, in a trap that the film has anyway or that the defect made."]}, {"charges": "0/−1", "above_valence_edge_in_hse06_ev": 2.53, "below_conduction_edge_in_hse06_ev": 1.36, "above_valence_edge_in_r2scan_ev": 2.02, "notes_on_hse06": ["Here a carrier lies mainly on the film's atoms beyond the defect's first neighbours at charge −1, in a trap that the film has anyway or that the defect made."]}], "states_in_hse06": [{"charge": "+1", "unpaired_electrons": 1, "carriers": "some trapped elsewhere in the film", "lowest_of_the_charges_tried_at_fermi_levels": "below 0.64 eV", "formation_energy_in_r2scan_ev": -7.44, "correction_included_in_hse06_ev": 0.12, "bonds_of_the_added_Zr": "O at 1.97, O at 2.05, O at 2.12, O at 2.14, O at 2.16, O at 2.22 Å", "atoms_with_most_spin": [{"atom": "Te88", "spin": 0.31, "from_the_added_atom_angstrom": 6.5, "bonds": "O at 1.83, O at 1.95, O at 1.96, O at 2.07, O at 2.09 Å"}, {"atom": "O40", "spin": 0.15, "from_the_added_atom_angstrom": 6.4, "bonds": "Te at 1.92, Te at 2.07 Å"}, {"atom": "O5", "spin": 0.15, "from_the_added_atom_angstrom": 7.2, "bonds": "Te at 1.96, Te at 2.02 Å"}, {"atom": "O19", "spin": 0.12, "from_the_added_atom_angstrom": 4.7, "bonds": "Te at 1.95, Te at 1.97 Å"}], "other_minima": [{"uncorrected_energy_over_this_in_hse06_ev": 0.34, "unpaired_electrons": 1}], "unpaired_electrons_tried_in_either_method": [1], "starts": {"HSE06": 3, "r²SCAN": 15}, "largest_force_ev_per_angstrom": 0.043, "relaxed_positions_of_atoms_that_moved_over_0.15_angstrom": {"O1": [9.32, 8.49, 3.61], "O2": [10.73, 4.86, 4.2], "O3": [7.83, 9.22, 11.0], "O5": [10.31, 9.06, 9.86], "O6": [8.16, 7.13, 6.0], "O8": [5.6, 1.44, 8.26], "O9": [10.34, 5.55, 0.29], "O10": [5.13, 6.37, 0.35], "O11": [6.31, 2.91, 11.27], "O12": [9.38, 9.77, 1.08], "O13": [4.19, 10.7, 1.88], "O14": [7.98, 7.37, 0.2], "O15": [1.61, 10.75, 2.4], "O16": [9.56, 0.2, 11.28], "O18": [2.35, 3.57, 2.74], "O19": [8.64, -0.61, 8.98], "O20": [7.44, 4.93, 1.1], "O22": [0.28, 9.63, 0.12], "O23": [8.57, 2.55, 0.66], "O24": [11.45, 3.39, 1.85], "O25": [8.96, 2.67, 4.3], "O26": [6.68, 0.25, 0.49], "O27": [0.3, 1.04, 0.25], "O28": [8.02, 2.49, 9.29], "O29": [0.1, 5.39, 7.46], "O30": [3.56, 10.81, 4.57], "O31": [8.03, 5.1, 3.65], "O32": [2.06, 0.88, 10.25], "O36": [5.79, 4.28, 7.39], "O37": [5.38, 9.01, 0.45], "O38": [9.42, 2.58, 6.86], "O39": [11.16, 8.13, 7.25], "O40": [9.06, 9.81, 6.1], "O41": [3.59, 3.87, 5.76], "O42": [6.35, 9.39, 6.65], "O43": [0.34, 4.84, 10.31], "O44": [11.1, 10.65, 7.81], "O45": [6.42, 0.94, 3.24], "O46": [4.01, 2.93, 9.94], "O47": [0.88, 10.35, 5.74], "O48": [2.96, 2.67, 0.27], "O50": [5.8, 9.85, 9.53], "O51": [10.78, 2.6, 11.54], "O53": [4.89, 2.82, 2.02], "O54": [5.93, 3.08, 4.74], "O55": [8.77, 6.97, 9.76], "O56": [5.11, 7.66, 4.3], "O57": [4.0, 10.46, 7.44], "O58": [4.64, 5.32, 2.92], "O60": [6.76, 5.03, 9.79], "O61": [3.91, 7.5, 10.45], "O62": [1.45, 7.0, 9.32], "O63": [9.83, 4.45, 8.88], "O64": [6.8, 7.21, 2.55], "O65": [3.05, 1.35, 7.06], "O66": [0.46, 8.38, 2.38], "O68": [11.05, 0.96, 5.24], "Te70": [-0.05, 4.77, 0.27], "Te71": [6.05, 10.57, 1.62], "Te72": [0.67, 7.28, 3.91], "Te73": [8.38, 6.4, 1.86], "Te74": [4.89, 7.13, 2.44], "Te79": [3.69, 1.39, 10.99], "Te80": [3.61, 4.11, 1.48], "Te82": [9.23, 1.03, 5.36], "Te83": [9.78, 2.58, 8.69], "Te84": [7.75, 8.71, 5.23], "Te86": [4.74, 0.62, 6.75], "Te87": [5.2, 4.79, 5.66], "Te88": [9.73, 9.45, 8.02], "Te89": [7.69, 6.05, 8.51], "Te90": [9.11, 4.5, 5.01], "Te91": [9.44, 8.46, -0.81], "Te92": [6.58, 2.77, 2.99], "Te93": [7.69, -0.35, 10.68], "Te94": [0.97, -0.59, 11.25], "Te96": [7.98, 3.61, 11.68], "Te97": [1.86, 9.32, 1.1], "Te98": [5.18, 8.92, 8.06], "Te99": [5.67, 7.33, 11.34], "Te100": [2.56, 6.12, 10.59], "Zr102": [5.91, 3.15, 9.18]}}, {"charge": "0", "unpaired_electrons": 0, "lowest_of_the_charges_tried_at_fermi_levels": "above 0.64 eV and below 2.53 eV", "formation_energy_in_r2scan_ev": -7.17, "bonds_of_the_added_Zr": "O at 1.96, O at 2.07, O at 2.08, O at 2.15, O at 2.16, O at 2.24 Å", "unpaired_electrons_tried_in_either_method": [0], "starts": {"HSE06": 1, "r²SCAN": 10}, "largest_force_ev_per_angstrom": 0.02, "relaxed_positions_of_atoms_that_moved_over_0.15_angstrom": {"O5": [10.43, 9.03, 9.9], "O6": [8.11, 7.09, 5.8], "O8": [5.58, 1.39, 8.31], "O9": [10.42, 5.58, 0.18], "O10": [5.16, 6.63, 0.41], "O11": [6.35, 2.96, 11.19], "O13": [4.13, 10.48, 2.14], "O14": [7.84, 7.58, 0.33], "O15": [1.55, 10.72, 2.44], "O16": [9.72, 0.28, 11.12], "O18": [2.35, 3.59, 2.62], "O19": [8.73, -0.43, 8.85], "O20": [7.42, 4.98, 0.97], "O22": [0.32, 9.61, 0.11], "O23": [8.64, 2.59, 0.51], "O24": [11.44, 3.42, 1.81], "O26": [6.56, 0.76, 1.29], "O27": [0.39, 1.04, 0.25], "O28": [8.08, 2.46, 9.26], "O30": [3.44, 10.8, 4.72], "O31": [8.16, 4.96, 3.42], "O32": [2.15, 0.86, 10.23], "O33": [6.65, 7.52, 8.51], "O36": [5.87, 4.13, 7.26], "O38": [9.48, 2.56, 6.82], "O40": [9.08, 9.75, 5.95], "O41": [3.67, 3.74, 5.6], "O45": [6.17, 0.76, 3.76], "O46": [4.05, 2.99, 9.87], "O47": [0.84, 10.35, 5.74], "O48": [3.07, 2.65, 0.22], "O52": [3.78, 6.34, 6.33], "O53": [4.89, 2.78, 2.14], "O54": [6.18, 3.14, 4.64], "O55": [8.88, 6.81, 9.98], "O56": [5.09, 7.65, 4.39], "O57": [4.02, 10.42, 7.45], "O58": [4.55, 5.38, 2.92], "O60": [6.8, 5.07, 9.63], "O61": [3.99, 7.7, 10.49], "O62": [1.55, 7.03, 9.33], "O63": [9.9, 4.42, 8.82], "O64": [6.8, 7.11, 2.7], "O65": [2.99, 1.33, 7.13], "O66": [0.45, 8.36, 2.4], "Te72": [0.67, 7.27, 3.93], "Te73": [8.35, 6.42, 1.83], "Te74": [4.89, 7.18, 2.53], "Te75": [3.5, 8.02, 5.57], "Te79": [3.79, 1.43, 10.9], "Te80": [3.69, 4.09, 1.45], "Te83": [9.84, 2.56, 8.65], "Te84": [7.7, 8.71, 5.11], "Te86": [4.69, 0.61, 6.77], "Te87": [5.31, 4.64, 5.52], "Te89": [7.87, 6.14, 8.54], "Te91": [9.58, 8.57, -0.82], "Te92": [6.62, 2.35, 2.85], "Te93": [7.89, -0.28, 10.5], "Te94": [1.05, -0.61, 11.26], "Te96": [8.03, 3.67, 11.59], "Te97": [1.87, 9.3, 1.14], "Te98": [5.3, 8.96, 8.03], "Te99": [5.85, 7.54, 11.44], "Te100": [2.75, 6.26, 10.61], "Zr102": [5.96, 3.16, 9.09]}}, {"charge": "−1", "unpaired_electrons": 1, "carriers": "some trapped elsewhere in the film", "lowest_of_the_charges_tried_at_fermi_levels": "above 2.53 eV", "formation_energy_in_r2scan_ev": -5.15, "correction_included_in_hse06_ev": 0.0, "bonds_of_the_added_Zr": "O at 1.98, O at 2.06, O at 2.10, O at 2.15, O at 2.15, O at 2.17 Å", "atoms_with_most_spin": [{"atom": "Te90", "spin": 0.63, "from_the_added_atom_angstrom": 5.9, "bonds": "O at 1.87, O at 1.90, O at 2.46 Å"}, {"atom": "O2", "spin": 0.1, "from_the_added_atom_angstrom": 7.4, "bonds": "Te at 1.90, Te at 2.10 Å"}], "other_minima": [{"uncorrected_energy_over_this_in_hse06_ev": 0.52, "unpaired_electrons": 1}], "unpaired_electrons_tried_in_either_method": [1], "starts": {"HSE06": 2, "r²SCAN": 10}, "largest_force_ev_per_angstrom": 0.036, "relaxed_positions_of_atoms_that_moved_over_0.15_angstrom": {"O1": [9.29, 8.35, 3.31], "O2": [10.84, 4.97, 3.98], "O3": [7.87, 9.3, 10.99], "O4": [1.6, 1.26, 4.6], "O5": [10.36, 9.16, 10.01], "O6": [7.8, 7.12, 5.97], "O7": [1.58, 7.97, 6.25], "O8": [5.41, 1.54, 8.35], "O9": [10.54, 5.58, 0.15], "O10": [5.17, 6.49, 0.47], "O11": [6.4, 2.94, 11.34], "O12": [9.56, 10.01, 0.98], "O13": [4.23, 10.79, 1.97], "O14": [7.85, 7.57, 0.37], "O15": [1.63, 10.76, 2.34], "O16": [9.57, 0.33, 11.27], "O18": [2.41, 3.53, 2.81], "O19": [8.64, -0.47, 9.0], "O20": [7.46, 5.01, 1.17], "O21": [1.03, 5.75, 2.67], "O22": [0.38, 9.61, 0.04], "O23": [8.71, 2.68, 0.76], "O24": [11.58, 3.4, 1.75], "O25": [8.72, 2.43, 4.17], "O26": [6.78, 0.4, 0.7], "O27": [0.35, 1.0, 0.24], "O28": [7.96, 2.57, 9.23], "O29": [0.13, 5.44, 7.41], "O30": [3.47, 10.81, 4.62], "O31": [8.17, 5.34, 3.76], "O32": [2.12, 0.97, 10.31], "O33": [6.51, 7.55, 8.59], "O35": [9.06, -0.25, 3.73], "O36": [5.78, 4.38, 7.51], "O37": [5.42, 9.16, 0.51], "O38": [9.33, 2.6, 6.78], "O39": [11.08, 7.99, 7.26], "O40": [8.92, 9.7, 6.09], "O41": [3.67, 3.82, 5.81], "O42": [6.21, 9.46, 6.67], "O43": [0.42, 4.74, 10.19], "O44": [10.93, 10.47, 7.76], "O45": [6.48, 0.96, 3.49], "O46": [4.05, 3.03, 10.14], "O47": [0.63, 10.35, 5.67], "O48": [3.12, 2.52, 0.44], "O49": [1.9, 7.06, -0.08], "O50": [5.78, 10.02, 9.54], "O52": [3.8, 6.44, 6.38], "O53": [5.01, 2.85, 2.32], "O54": [6.13, 3.13, 4.99], "O55": [8.83, 6.9, 9.98], "O56": [5.09, 7.77, 4.43], "O57": [3.92, 10.48, 7.55], "O58": [4.61, 5.43, 3.05], "O60": [6.72, 5.14, 9.87], "O61": [3.98, 7.6, 10.48], "O62": [1.52, 7.0, 9.27], "O63": [9.83, 4.47, 8.79], "O64": [6.79, 7.26, 2.71], "O65": [2.85, 1.29, 7.12], "O66": [0.55, 8.36, 2.29], "O68": [10.95, 1.04, 5.13], "Te71": [6.11, 10.67, 1.77], "Te72": [0.73, 7.25, 3.82], "Te73": [8.38, 6.53, 1.97], "Te74": [4.88, 7.21, 2.55], "Te76": [0.93, 1.15, 6.32], "Te78": [0.7, 9.4, 7.28], "Te79": [3.78, 1.39, 11.05], "Te80": [3.78, 4.02, 1.62], "Te82": [9.12, 1.03, 5.35], "Te83": [9.71, 2.61, 8.59], "Te84": [7.46, 8.79, 5.29], "Te86": [4.58, 0.66, 6.86], "Te87": [5.27, 4.77, 5.74], "Te88": [9.51, 9.3, 8.06], "Te89": [7.73, 6.15, 8.66], "Te90": [9.42, 5.47, 5.14], "Te91": [9.55, 8.62, -0.72], "Te92": [6.9, 2.76, 3.28], "Te93": [7.76, -0.25, 10.7], "Te94": [1.04, -0.58, 11.2], "Te96": [8.04, 3.7, 11.79], "Te97": [1.94, 9.33, 1.05], "Te98": [5.12, 8.96, 8.19], "Te99": [5.84, 7.43, 11.52], "Te100": [2.7, 6.21, 10.56], "Zr102": [5.91, 3.22, 9.27]}}]}